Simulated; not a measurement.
{"formula": "EuGaTeO6", "space_group": "P-31c", "property": "magnetic ground state among collinear orders", "method": {"name": "r²SCAN", "program": "dft", "known_error": "On compounds whose moments are Eu's in our tests, it told rightly whether a magnet has a net moment or is an antiferromagnet in 40 of 65, gave a net moment to 25 of the 51 antiferromagnets, and gave moments to all 6 that have no magnetic order. Its competing phases and elements may have used any of our builds. Put on one zero, their energies agreed within 0.13 meV per atom in nine of ten, but about one magnetic run in fifty ended in another state."}, "notes": ["The moments are spins alone, and a site's is that within a sphere whose radius is about 0.4 of its atom's shortest bond.", "The values with spin–orbit coupling rest on a further run, with no atom moved and the spins started along c. All the others leave it out.", "r²SCAN puts Eu's filled 4f levels too high, which narrows the gap of a compound of divalent Eu or closes it, and its volume can be 5% too small. It also binds trivalent Eu too weakly, by about 0.6 eV for each Eu atom beyond its usual error, in our test against measurement.", "Beside the open 4f shell of trivalent Ce, Eu or Yb, the gap in r²SCAN usually opens at the 4f levels, and was 4 to 8 times too narrow in our tests on five oxides."], "caution": "Some of these results are doubtful; see the notes after them.", "values": {"magnetic_order": "ferromagnetic", "kind_of_order_is_decided_in_this_method": false, "net_moment_μB_per_formula_unit": 6.0, "magnetisation_T": 0.61, "site_moments_μB": {"Eu": 5.98}, "with_spin_orbit": {"sizes_of_spin_moments_μB": {"Eu": 5.95}, "net_spin_moment_μB_per_formula_unit": 5.98}, "without_it_on_the_same_k_points": {"sizes_of_spin_moments_μB": {"Eu": 5.98}, "net_spin_moment_μB_per_formula_unit": 6.0}, "list_of_orders_from_another_structure_or_filling": [{"order": "parallel spins", "energy_meV_per_magnetic_atom": 0}, {"order": "spins opposed in all of the Eu–Eu pairs at 5.02 Å, none at 5.10 Å and all at 5.13 Å", "energy_meV_per_magnetic_atom": 0.9}, {"order": "spins opposed in all of the Eu–Eu pairs at 5.02 Å, all at 5.10 Å and half at 5.13 Å", "energy_meV_per_magnetic_atom": 1.4}, {"order": "spins opposed in none of the Eu–Eu pairs at 5.02 Å, none at 5.10 Å and all at 5.13 Å", "energy_meV_per_magnetic_atom": 1.7}]}, "structure": {"cell": {"a": 5.122, "c": 10.038}, "sites": [["Eu", "2b", 0, 0, 0], ["Ga", "2c", "1/3", "2/3", 0.25], ["Te", "2d", "2/3", "1/3", 0.25], ["O", "12i", 0.0082, 0.3706, 0.6425]], "relaxed_in": "r²SCAN", "starting_structure": "a guess, made by putting other elements into another crystal's structure, and relaxing or resizing it with learned potentials"}, "ground_state": {"method": "r²SCAN", "program": "dft", "energy_above_hull_meV_per_atom": 0}, "notes_on_the_results": {"notes": ["By their coarse meshes of k-points, the list's energies can be several meV off.", "The runs in the list of orders had another structure, spin state or filling of the orbitals than the ground state, so their energies don't measure the coupling of its spins.", "Its Eu has a moment of about 6 μB, which marks it as trivalent, or nearly so. The real trivalent ion has no moment in its ground state, since its orbital moment, which is left out here, cancels its spin. r²SCAN also puts its one empty majority-spin 4f level at or just above the Fermi level, which closes any real gap or makes it far too narrow.", "The magnetic order is undecided, since the lowest states are too close to rank with confidence. One of them has opposed spins and no net moment, and the values are for another.", "This is the lowest state found from 16 collinear starts. The list's distances and energies, per Eu, are from rougher runs with fewer k-points, on one structure close to the final one. With the two compared states relaxed and with the full k-points, the best other state lies 0.9 meV per Eu higher. In the rougher runs, an opposed order at +1.8 meV per Eu has a gap in r²SCAN that is 0.10 eV wider than parallel spins'. The list leaves out further states, from +1.8 up.", "Parallel spins gain 166 meV per Eu on leaving the crystal's symmetry, under which the electrons share a degenerate level's orbitals equally. That comes from filling some of those orbitals rather than others, together with the distortion, and mostly from the filling if the atoms hardly move.", "Spin–orbit coupling, which the search of orders leaves out, splits an f shell's levels by itself, so the real crystal may gain nothing by distorting.", "A distortion to a lower symmetry strains the crystal by up to 0.7% and shifts atoms by up to 0.02 Å, which is averaged out in the structure that is given."]}}